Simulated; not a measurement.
{"formula": "Sr6TeSe5", "space_group": "C2/m", "property": "Seebeck coefficient against doping and temperature", "of": {"carriers": "holes"}, "method": {"name": "Boltzmann equation at a constant relaxation time, on HSE06's bands with spin–orbit coupling, as our own script fitted them to its levels and r²SCAN's", "program": "The DFT code and BoltzTraP2 26.3.1", "known_error": "In our only tests with gaps over 1 eV in r²SCAN, on three oxides and TiCoSb, whose gaps reach 2.2 eV, it fell short of all 14 measured coefficients, typically by a third."}, "notes": ["BoltzTraP2 interpolated the bands from 394 k-points that symmetry leaves distinct, and misses further points near the edges by about 1 meV.", "Each mass is that of one parabolic band with as many holes and the same conductivity or Seebeck coefficient.", "The values without an axis are for grains of all orientations side by side. In so low a symmetry the axes are the conductivity's principal ones, which are found anew at each doping and temperature.", "While one sign of carrier conducts, the coefficient depends on how the relaxation time changes with energy, and not on its length. The second set of values has scattering in proportion to the density of states, which in doped crystals missed measurements by more, nearly always falling short, and sometimes had the wrong sign.", "The highest power factor is sought among the dopings of 10¹⁷ to 10²¹ per cm³ that give the coefficient the carriers' own sign, and leave the Fermi level within 0.5 eV of the gap.", "Doping only moves the Fermi level in the static crystal's bands, which is crude at 10²¹ per cm³. Phonon drag and polarons are left out, and whether the crystal can be so doped or so heated isn't calculated.", "The remaining notes are on the crystal's structure and ground state.", "The gap in r²SCAN+rVV10 is typically 20 to 30% too narrow, by our tests.", "With spin–orbit coupling a gap in r²SCAN+rVV10 is usually too narrow, so it needn't be nearer the real one than the gap without."], "structure": {"cell": {"a": 7.737, "b": 13.398, "c": 7.733, "beta": 109.5}, "sites": [["Sr", "4i", 0.2582, 0, 0.7443], ["Sr", "8j", 0.2432, 0.3281, 0.7456], ["Te", "2a", 0, 0, 0], ["Se", "2d", 0, 0.5, 0.5], ["Se", "4g", 0, 0.3333, 0], ["Se", "4h", 0, 0.1649, 0.5]], "relaxed_in": "r²SCAN+rVV10", "starting_structure": "a calculated one from the Alexandria database"}, "values": {"net_doping_per_cm3": [1e+18, 1e+19, 1e+20, 1e+21], "seebeck_coefficient_microvolt_per_K": {"300 K": [493, 298, 127, 34], "600 K": [590, 392, 204, 65], "900 K": [645, 447, 254, 90]}, "seebeck_coefficient_with_scattering_by_density_of_states_microvolt_per_K": {"300 K": [418, 231, 82, 2], "600 K": [523, 327, 145, 10], "900 K": [578, 380, 189, 27]}, "seebeck_coefficient_by_axis_microvolt_per_K": {"best conducting": {"300 K": [487, 294, 127, 36], "600 K": [589, 392, 205, 67], "900 K": [646, 448, 256, 92]}, "second": {"300 K": [497, 301, 127, 33], "600 K": [590, 393, 204, 63], "900 K": [644, 446, 253, 89]}, "third": {"300 K": [496, 300, 128, 33], "600 K": [590, 393, 204, 64], "900 K": [645, 447, 254, 87]}}, "conductivity_over_relaxation_time_1e18_per_ohm_m_s": {"300 K": [0.04, 0.4, 3.8, 28], "600 K": [0.036, 0.36, 3.5, 26], "900 K": [0.032, 0.32, 3.0, 23]}, "conductivity_over_relaxation_time_by_axis_1e18_per_ohm_m_s": {"best conducting": {"300 K": [0.042, 0.42, 3.9, 29], "600 K": [0.037, 0.37, 3.6, 27], "900 K": [0.033, 0.33, 3.2, 24]}, "second": {"300 K": [0.039, 0.39, 3.8, 27], "600 K": [0.036, 0.36, 3.4, 25], "900 K": [0.031, 0.31, 3.0, 22]}, "third": {"300 K": [0.039, 0.39, 3.7, 27], "600 K": [0.035, 0.35, 3.4, 25], "900 K": [0.031, 0.31, 3.0, 22]}}, "fermi_level_below_the_valence_band_top_eV": {"300 K": [-0.08, -0.01, 0.07, 0.3], "600 K": [-0.22, -0.1, 0.04, 0.28], "900 K": [-0.39, -0.21, -0.02, 0.25]}, "conductivity_mass_in_electron_masses": {"300 K": [0.71, 0.71, 0.74, 1.0], "600 K": [0.78, 0.78, 0.81, 1.1], "900 K": [0.89, 0.89, 0.93, 1.3]}, "seebeck_mass_in_electron_masses": {"300 K": [1.0, 1.0, 1.0, 1.1], "600 K": [1.1, 1.1, 1.1, 1.1], "900 K": [1.1, 1.1, 1.1, 1.1]}, "highest_power_factor_over_relaxation_time_1e10_W_per_m_K2_s": {"300 K": 6.1, "600 K": 16, "900 K": 24}, "doping_at_that_power_factor_per_cm3": {"300 K": 1e+20, "600 K": 2e+20, "900 K": 3e+20}, "seebeck_coefficient_at_that_power_factor_microvolt_per_K": {"300 K": 130, "600 K": 144, "900 K": 163}, "gap_of_these_bands_eV": 2.7}, "ground_state": {"method": "r²SCAN+rVV10", "program": "dft", "energy_above_hull_meV_per_atom": 13, "magnetic_order": "none"}, "notes_on_the_results": {"notes": ["The bands are r²SCAN's, corrected by a fit to HSE06's own levels at 36 k-points. Near the edges the fit misses a point that is left out of it by about 2 meV, on average.", "The bands have a gap of 2.70 eV, against a gap of 2.32 eV in r²SCAN with spin–orbit coupling.", "Within 0.3 eV of their top, the valence bands have maxima at Γ (one valley) and at Γ (one valley, 0.02 eV lower)."]}, "run_times": {"this_property": ["r²SCAN single point, 2 runs (12 atoms): 16 s (3×3×3 k-mesh) and 38 s (5×5×5 k-mesh) on 4 vCPUs (AMD EPYC).", "r²SCAN single point with band energies, 2 runs (12 atoms, 3×3×3 k-mesh): 12 s (bands at 45 k-points) and 13 s (bands at 81 k-points) on 16 vCPUs (AMD EPYC).", "r²SCAN single point with band energies (12 atoms, 3×3×3 k-mesh, bands at 11 k-points): 21 s on 4 vCPUs (AMD EPYC).", "r²SCAN+SOC single point with band energies, 8 runs (12 atoms, 3×3×3 k-mesh): from 10 s (bands at 6 k-points) to 1.9 min (bands at 66 k-points) on 16 vCPUs, summing to 5.7 min.", "Gaussian-process model of a hybrid's correction to the bands, 3 runs: 2 to 3 s each on 4 vCPUs (Intel Xeon), summing to 7 s.", "HSE06+SOC single point with band energies, 3 runs (12 atoms, 12 k-points, light settings): from 56 s (bands at 9 k-points) to 75 s (bands at 12 k-points) on 32 vCPUs (AMD EPYC), summing to 3.2 min.", "BoltzTraP2, band interpolation and Boltzmann transport (12 atoms, 10 bands, 394 irreducible k-points): 5 s on 4 vCPUs (Intel Xeon).", "BoltzTraP2, band interpolation and search for valleys (12 atoms, 10 bands, 394 irreducible k-points): 3 s on 4 vCPUs (Intel Xeon).", "Together these used 3.4 vCPU-hours."]}}